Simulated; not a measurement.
{"formula": "Ba5CaTe6", "space_group": "C2/m", "property": "relaxed structure and formation energy", "method": {"name": "r²SCAN+rVV10", "program": "dft", "known_error": "On compounds with a large volume per atom in our tests, it missed measured formation enthalpies by 0.06 eV per atom and volumes by 1.7% on average. Its competing phases and elements may have used any of our builds. Put on one zero, their energies agreed within 0.13 meV per atom in nine of ten, but about one magnetic run in fifty ended in another state."}, "notes": ["A learned potential took the relaxation's first steps, and DFT finished it. No distortion of lower symmetry was looked for, except any that an order of spins or orbitals brings, so the crystal may be unstable against one.", "The values with spin–orbit coupling rest on a further run, with no atom moved. All the others leave it out.", "The hull is built from a list of measured and predicted phases of these elements, in the same method. Most of those were relaxed by a learned potential and then loosely by DFT, which in a few left the potential's cell as it was.", "A label such as Ba1 counts that element's sites, in the structure's order.", "The formation energy is relative to bcc Ba, fcc Ca and trigonal Te.", "Our list of phases has no other structure of this formula, so none was compared.", "The gap in r²SCAN+rVV10 is typically 20 to 30% too narrow, by our tests.", "With spin–orbit coupling a gap in r²SCAN+rVV10 is usually too narrow, so it needn't be nearer the real one than the gap without."], "values": {"formation_energy_eV_per_atom": -2.059, "energy_above_hull_meV_per_atom": 24, "cohesive_energy_eV_per_atom": 4.42, "band_gap_eV": 1.88, "gap_is_direct": false, "least_direct_gap_eV": 2.28, "density_g_per_cm3": 5.0, "volume_Å3_per_atom": 41.28, "magnetic_order": "none", "formation_energy_with_spin_orbit_eV_per_atom": -2.052, "band_gap_with_spin_orbit_eV": 1.62, "least_direct_gap_with_spin_orbit_eV": 2.06, "dimensions_of_bonding": 3, "is_polar": false, "nearest_neighbours_Å": {"Ca–Te": 3.31, "Ba–Te": 3.45}, "neighbours": {"Ba1": "6 Te (4 at 3.45 and 2 at 3.59 Å) [BaTe₆ octahedron, angles 85 to 95°]", "Ba2": "6 Te (2 at 3.45, 2 at 3.47 and 2 at 3.57 Å) [BaTe₆ octahedron, angles 85 to 93°]", "Ba3": "6 Te at 3.47 Å [BaTe₆ octahedron, angles 85 to 92°]", "Ca": "6 Te (4 at 3.31 and 2 at 3.32 Å) [CaTe₆ octahedron]", "Te1": "1 Ca at 3.32 Å and 5 Ba (4 at 3.47 and 1 at 3.59 Å)", "Te2": "1 Ca at 3.31 Å and 5 Ba (2 at 3.45, 2 at 3.47 and 1 at 3.57 Å)"}, "lowest_mixture_of_other_formulas": [{"formula": "BaTe", "space_group": "Fm-3m", "share_of_atoms": 0.833, "formation_energy_eV_per_atom": -2.114, "structure_is_from": "the Materials Project"}, {"formula": "CaTe", "space_group": "Fm-3m", "share_of_atoms": 0.167, "formation_energy_eV_per_atom": -1.927, "structure_is_from": "the Materials Project"}], "energy_above_that_mixture_meV_per_atom": 24}, "structure": {"cell": {"a": 8.469, "b": 14.666, "c": 8.464, "beta": 109.54}, "sites": [["Ba", "2a", 0, 0, 0], ["Ba", "4g", 0, 0.3306, 0], ["Ba", "4h", 0, 0.1658, 0.5], ["Ca", "2d", 0, 0.5, 0.5], ["Te", "4i", 0.2625, 0, 0.7427], ["Te", "8j", 0.2396, 0.3404, 0.7407]], "relaxed_in": "r²SCAN+rVV10", "before_relaxation": {"source": "a calculated one from the Alexandria database", "space_group": "C2/m", "cell": {"a": 8.556, "b": 14.812, "c": 8.55, "beta": 109.54}, "sites": [["Ba", "2a", 0, 0, 0], ["Ba", "4g", 0, 0.3311, 0], ["Ba", "4h", 0, 0.166, 0.5], ["Ca", "2d", 0, 0.5, 0.5], ["Te", "4i", 0.2624, 0, 0.7419], ["Te", "8j", 0.2395, 0.3405, 0.7408]]}}, "notes_on_the_results": {"notes": ["Through their 6 Te, Ba1 and Ba2 each share edges with 10 Ba and 2 Ca, and corners with 4 Ba (Ba–Te–Ba 175°) and 2 Ca. Through its 6 Te, Ba3 shares edges with 9 Ba and 3 Ca, and corners with 6 Ba (Ba–Te–Ba 175°). Through its 6 Te, Ca shares edges with 12 Ba, and corners with 6 Ba.", "The relaxed crystal is itself among the listed phases, one from Alexandria.", "No moments survive from a start with parallel spins.", "The band gap is indirect, from Γ to the zone-boundary point k = (0.5, 0.5, −0.5). The least direct gap lies at a point near k = (0, 0.87, 0). Here k is in the reciprocal axes of the conventional cell."]}, "run_times": {"relaxation_and_ground_state": ["The learned potential PET-MAD, first guess at the structure, which DFT may not use (12 atoms): 8 s on 4 vCPUs (AMD EPYC).", "r²SCAN+rVV10 single point, 2 runs (12 atoms): 9 s (18 k-points) and 22 s (3×3×3 k-mesh, spin-polarised) on 4 vCPUs (AMD EPYC).", "r²SCAN+rVV10 relaxation, 2 runs (12 atoms): 17 s (3×3×3 k-mesh, 5 steps) and 19 s (100 k-points, 2 steps) on 16 vCPUs (AMD EPYC).", "r²SCAN+rVV10 single point with band energies, 3 runs (12 atoms, 3×3×3 k-mesh): from 13 s (bands at 47 k-points) to 26 s (bands at 51 k-points) on 16 vCPUs (AMD EPYC), summing to 53 s.", "r²SCAN+rVV10+SOC single point with band energies, 2 runs (12 atoms, 18 k-points): 20 s (bands at 12 k-points) and 29 s (with a search for the band edges over many further k-points) on 16 vCPUs (AMD EPYC).", "Together these used 39 vCPU-minutes."]}}